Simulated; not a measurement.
{"formula": "Cu2HgSiTe2S2", "space_group": "C2", "property": "Raman spectrum", "method": {"name": "harmonic modes at Γ, from force constants, Born charges and Raman tensors by perturbation theory in r²SCAN, with Placzek's formula for a powder's areas at 532 nm and 300 K, off resonance", "program": "The DFT code, with our own scripts for the modes, their symmetries and their areas", "known_error": "In our tests on 40 insulators, half of 110 measured Raman lines were met within 1.4%, and nine in ten within 7%."}, "notes": ["Strongest means of largest area. Widths aren't calculated, and a narrow line may stand taller.", "Only a few kinds of bond are examined in naming a mode's motion, so it may also stretch others.", "Copper's filled 3d levels lie too high in r²SCAN, which often makes the gap far too narrow, so the electrons' response may be several times too large.", "Stability away from Γ wasn't calculated.", "The values leave out spin–orbit coupling.", "The remaining notes are on the crystal's structure and ground state.", "r²SCAN puts Cu's and Ag's filled d levels too high, so such a compound's gap is typically 0.6 to 1.1 eV too narrow, and can close."], "caution": "Some of these results are doubtful; see the notes after them.", "values": {"lines_allowed_by_symmetry": 21, "strongest_line_cm-1": null, "strongest_line_percent_of_area": null, "strongest_line_efficiency_1e-9_per_cm_per_sr": null, "total_efficiency_1e-9_per_cm_per_sr": null, "lines": [{"frequency_cm-1": 37, "symmetry": "B", "area_percent_of_strongest": null, "kinetic_energy_and_motion": "Hg 58%, Te 22%, Cu 17%"}, {"frequency_cm-1": 42, "symmetry": "A", "area_percent_of_strongest": null, "kinetic_energy_and_motion": "Hg 47%, Te 25%, Cu 24%"}, {"frequency_cm-1": 55, "symmetry": "B", "area_percent_of_strongest": null, "kinetic_energy_and_motion": "Hg 51%, Te 21%, Cu 16%"}, {"frequency_cm-1": 74, "symmetry": "A", "area_percent_of_strongest": null, "kinetic_energy_and_motion": "Cu 81%"}, {"frequency_cm-1": 97, "symmetry": "A", "area_percent_of_strongest": null, "kinetic_energy_and_motion": "Cu 62%, Te 29%"}, {"frequency_cm-1": 100, "symmetry": "B", "area_percent_of_strongest": null, "kinetic_energy_and_motion": "Cu 57%, Te 22%"}, {"frequency_cm-1": 120, "symmetry": "B", "area_percent_of_strongest": null, "kinetic_energy_and_motion": "Cu 73%, Te 17%"}, {"frequency_cm-1": 125, "symmetry": "A", "area_percent_of_strongest": null, "kinetic_energy_and_motion": "Te 46%, Cu 31%, Hg 20%"}, {"frequency_cm-1": 132, "symmetry": "B", "area_percent_of_strongest": null, "kinetic_energy_and_motion": "Te 48%, Cu 30%, Hg 18%"}, {"frequency_cm-1": 148, "symmetry": "A", "area_percent_of_strongest": null, "kinetic_energy_and_motion": "Te 68%, Cu 30%"}, {"frequency_cm-1": 152, "symmetry": "B", "area_percent_of_strongest": null, "kinetic_energy_and_motion": "Te 60%, Cu 37%"}, {"frequency_cm-1": 153, "symmetry": "A", "area_percent_of_strongest": null, "kinetic_energy_and_motion": "Te 62%, Cu 36%"}, {"frequency_cm-1": 194, "symmetry": "B", "area_percent_of_strongest": null, "kinetic_energy_and_motion": "S 40%, Si 20%, Cu 19%"}, {"frequency_cm-1": 229, "symmetry": "A", "area_percent_of_strongest": null, "kinetic_energy_and_motion": "S 71%"}, {"frequency_cm-1": 235, "symmetry": "B", "area_percent_of_strongest": null, "kinetic_energy_and_motion": "S 82%"}, {"frequency_cm-1": 253, "symmetry": "B", "area_percent_of_strongest": null, "kinetic_energy_and_motion": "S 91%; stretches Cu–S"}, {"frequency_cm-1": 257, "symmetry": "A", "area_percent_of_strongest": null, "kinetic_energy_and_motion": "S 76%; stretches Cu–S"}, {"frequency_cm-1": 278, "symmetry": "A", "area_percent_of_strongest": null, "kinetic_energy_and_motion": "S 80%; stretches Cu–S"}, {"frequency_cm-1": 353, "symmetry": "B", "area_percent_of_strongest": null, "kinetic_energy_and_motion": "Si 87%"}, {"frequency_cm-1": 409, "symmetry": "A", "area_percent_of_strongest": null, "kinetic_energy_and_motion": "Si 55%, S 44%; stretches Si–S"}, {"frequency_cm-1": 467, "symmetry": "B", "area_percent_of_strongest": null, "kinetic_energy_and_motion": "Si 62%, S 37%; stretches Si–S"}], "optical_modes_by_where_symmetry_allows_them": {"Raman and infrared": "10A + 11B"}, "mean_electronic_permittivity": 10.91}, "structure": {"cell": {"a": 12.314, "b": 5.816, "c": 5.8, "beta": 116.01}, "sites": [["Cu", "4c", 0.2499, 0, 0.3033], ["Hg", "2a", 0, 0.5007, 0], ["Si", "2b", 0, 0.0482, 0.5], ["Te", "4c", 0.1412, 0.7927, 0.861], ["S", "4c", 0.1261, 0.2376, 0.4032]], "relaxed_in": "r²SCAN", "starting_structure": "a calculated one from the Open Quantum Materials Database"}, "ground_state": {"method": "r²SCAN", "program": "dft", "energy_above_hull_meV_per_atom": 76, "magnetic_order": "none"}, "notes_on_the_results": {"notes": ["In r²SCAN the least direct gap is only 0.39 eV, under our limit of 0.7 eV, below which a response of third order depends strongly on the gap, and may not be converged. So the lines' areas are unsettled, and nothing that rests on them counts as a value.", "Its lines under 50 cm⁻¹ aren't counted among the strongest, in the shares or in the efficiencies. They lie close to the laser's own line, and their areas go nearly as the inverse square of an unsure frequency. As calculated, and in percent of the strongest line above 50 cm⁻¹, those areas are 66 at 37 and 48 at 42 cm⁻¹.", "By the unsettled areas, the line of largest area above 50 cm⁻¹, at 257 cm⁻¹ and of symmetry A, has an efficiency of 18052 × 10⁻⁹ per cm and steradian, and 33% of the area of all the transverse lines above 50 cm⁻¹. Together, they have 54778 × 10⁻⁹ per cm and steradian.", "In the vibration at 257 cm⁻¹, with the largest move of an atom taken as 0.1 Å, the first-order changes of length include −0.01 to +0.12 Å for Cu–S (2.30 to 2.31 Å long), −0.05 Å for Si–Te (2.53 Å long) and −0.05 Å for Hg–S (2.65 Å long).", "With a least direct gap of only 0.39 eV in r²SCAN, the Raman strengths are rough, and in our test a gap of 1.2 eV gave ZnO the wrong strongest line. They grow fast as a gap narrows, so any error in the gap shows in them, and a laser of 2.33 eV that is near the real gap, or above it, gives other strengths, by resonance.", "Polar modes are given at their transverse frequencies, with only the Raman area that is scattered within about 15 cm⁻¹ of those. Their longitudinal and oblique waves scatter at other frequencies, up to 483 cm⁻¹, and are left out of the lines, the total and the shares."]}, "run_times": {"this_property": ["r²SCAN DFPT Γ-point phonons, permittivity and Born charges with their ground state (8 atoms, 216 k-points, further k-points of its own for the field's response): 2.5 min on 16 vCPUs (AMD EPYC).", "r²SCAN DFPT Raman tensors and χ⁽²⁾ with their ground state (8 atoms, 4×4×4 k-mesh, 7×7×7 k-mesh for the density and further k-points of its own for the field's response): 24 min on 16 vCPUs (AMD EPYC).", "Together these used 7.2 vCPU-hours."]}}